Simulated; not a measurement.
{"formula": "CsGaHP3O10", "space_group": "C2", "property": "Seebeck coefficient against doping and temperature", "of": {"carriers": "holes"}, "method": {"name": "Boltzmann equation at a constant relaxation time, on r²SCAN's bands with spin–orbit coupling", "program": "The DFT code and BoltzTraP2 26.3.1", "known_error": "In our only tests with gaps over 1 eV in r²SCAN, on three oxides and TiCoSb, whose gaps reach 2.2 eV, it fell short of all 14 measured coefficients, typically by a third."}, "notes": ["BoltzTraP2 interpolated the bands from 217 k-points that symmetry leaves distinct, and misses further points near the edges by about 1 meV.", "Each mass is that of one parabolic band with as many holes and the same conductivity or Seebeck coefficient.", "While one sign of carrier conducts, the coefficient depends on how the relaxation time changes with energy, and not on its length. The second set of values has scattering in proportion to the density of states, which in doped crystals missed measurements by more, nearly always falling short, and sometimes had the wrong sign.", "Doping only moves the Fermi level in the static crystal's bands, which is crude at 10²¹ per cm³. Phonon drag and polarons are left out, and whether the crystal can be so doped or so heated isn't calculated.", "The remaining notes are on the crystal's structure and ground state.", "The gap in r²SCAN is typically 20 to 30% too narrow, by our tests."], "caution": "Some of these results are doubtful; see the notes after them.", "structure": {"cell": {"a": 9.066, "b": 8.756, "c": 6.23, "beta": 111.88}, "sites": [["Cs", "2a", 0, 0, 0], ["Ga", "2b", 0, 0.6645, 0.5], ["H", "2b", 0, 0.2541, 0.5], ["P", "2a", 0, 0.5678, 0], ["P", "4c", 0.1819, 0.3831, 0.3946], ["O", "4c", 0.0517, 0.6603, 0.8383], ["O", "4c", 0.0596, 0.2568, 0.3579], ["O", "4c", 0.1431, 0.4581, 0.1384], ["O", "4c", 0.1494, 0.8297, 0.534], ["O", "4c", 0.1658, 0.5103, 0.5495]], "relaxed_in": "r²SCAN", "starting_structure": "a measured one from the Crystallography Open Database"}, "values": {"net_doping_per_cm3": [1e+18, 1e+19, 1e+20, 1e+21], "seebeck_coefficient_microvolt_per_K": {"300 K": [778, 580, 382, 182], "600 K": [813, 614, 416, 214], "900 K": [842, 643, 445, 245]}, "seebeck_coefficient_with_scattering_by_density_of_states_microvolt_per_K": {"300 K": [756, 558, 361, 174], "600 K": [829, 631, 433, 237], "900 K": [874, 676, 478, 282]}, "seebeck_coefficient_by_axis_microvolt_per_K": {"best conducting": {"300 K": [784, 586, 387, 187], "600 K": [816, 617, 418, 217], "900 K": [843, 645, 446, 247]}, "second": {"300 K": [728, 529, 330, 123], "600 K": [758, 560, 361, 156], "900 K": [782, 583, 384, 182]}, "third": {"300 K": [747, 549, 352, 169], "600 K": [834, 637, 439, 245], "900 K": [889, 691, 493, 298]}}, "conductivity_over_relaxation_time_1e18_per_ohm_m_s": {"300 K": [0.0031, 0.031, 0.31, 2.9], "600 K": [0.0023, 0.023, 0.22, 2.1], "900 K": [0.0019, 0.019, 0.19, 1.8]}, "conductivity_over_relaxation_time_by_axis_1e18_per_ohm_m_s": {"best conducting": {"300 K": [0.0083, 0.083, 0.83, 7.9], "600 K": [0.0063, 0.063, 0.62, 5.9], "900 K": [0.0053, 0.053, 0.53, 5.1]}, "second": {"300 K": [0.00082, 0.0082, 0.08, 0.65], "600 K": [0.00039, 0.0039, 0.039, 0.33], "900 K": [0.00025, 0.0025, 0.025, 0.22]}, "third": {"300 K": [0.00018, 0.0018, 0.017, 0.14], "600 K": [0.00013, 0.0013, 0.013, 0.12], "900 K": [0.00012, 0.0012, 0.012, 0.12]}}, "fermi_level_below_the_valence_band_top_eV": {"300 K": [-0.18, -0.12, -0.06, 0.01], "600 K": [-0.41, -0.29, -0.17, -0.04], "900 K": [-0.64, -0.46, -0.28, -0.09]}, "conductivity_mass_in_electron_masses": {"300 K": [9.1, 9.1, 9.1, 9.7], "600 K": [12, 12, 13, 13], "900 K": [15, 15, 15, 16]}, "seebeck_mass_in_electron_masses": {"300 K": [9.1, 9.1, 9.0, 8.2], "600 K": [5.9, 5.9, 5.9, 5.4], "900 K": [4.9, 4.9, 4.9, 4.7]}, "highest_power_factor_over_relaxation_time_1e10_W_per_m_K2_s": {"300 K": 9.7, "600 K": 9.7, "900 K": 11}, "doping_at_that_power_factor_per_cm3": {"300 K": 9e+20, "600 K": 1e+21, "900 K": 1e+21}, "seebeck_coefficient_at_that_power_factor_microvolt_per_K": {"300 K": 189, "600 K": 214, "900 K": 245}, "gap_of_these_bands_eV": 5.7}, "ground_state": {"method": "r²SCAN", "program": "dft", "energy_above_hull_meV_per_atom": 0, "magnetic_order": "none"}, "notes_on_the_results": {"notes": ["The holes are so heavy that they may hop rather than move in bands, which the calculation assumes.", "The bands have a gap of 5.70 eV, against a gap of 5.70 eV without spin–orbit coupling.", "Within 0.3 eV of their top, the valence bands have maxima at the zone-boundary point k = (0, 1, 0) (one valley) and at the zone-boundary point k = (0.5, 0.5, −0.5) (one valley, 0.18 eV lower). Here k is in the reciprocal axes of the conventional cell. Valleys with a barrier of under 15 meV between them count as one.", "The values without an axis are for grains of all orientations side by side. In so low a symmetry the axes are the conductivity's principal ones, which are found anew at each doping and temperature. It can conduct under 5% as well along the second and along the third as it does at best, so the coefficient there is of little use.", "The highest power factor is sought among the dopings of 10¹⁷ to 10²¹ per cm³ that give the coefficient the carriers' own sign, and leave the Fermi level within 0.5 eV of the gap. At 600 and 900 K it is still rising at one of those limits."]}, "run_times": {"this_property": ["r²SCAN+SOC single point with band energies, 3 runs (16 atoms, 45 k-points): from 26 s (bands at 41 k-points) to 56 s (bands at 162 k-points) on 16 vCPUs (AMD EPYC), summing to 1.8 min.", "BoltzTraP2, band interpolation and Boltzmann transport (16 atoms, 16 bands, 217 irreducible k-points): 7 s on 4 vCPUs (AMD EPYC).", "BoltzTraP2, band interpolation and search for valleys (16 atoms, 16 bands, 217 irreducible k-points): 3 s on 4 vCPUs (AMD EPYC).", "Together these used 30 vCPU-minutes."]}}